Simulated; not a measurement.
{"formula": "Y3In2Al", "space_group": "Cmmm", "property": "magnetic ground state among collinear orders", "method": {"name": "r²SCAN", "program": "dft", "known_error": "On metals with no moment on V to Ni or in an f shell in our tests, it told rightly whether a magnet has a net moment or is an antiferromagnet in 4 of 7, gave moments to 7 of 18 that have no magnetic order, and made weak magnets' moments several times too large. Its competing phases and elements may have used any of our builds. Put on one zero, their energies agreed within 0.13 meV per atom in nine of ten, but about one magnetic run in fifty ended in another state."}, "values": {"magnetic_order": "none", "kind_of_order_is_decided_in_this_method": true, "net_moment_μB_per_formula_unit": 0.0}, "structure": {"cell": {"a": 5.269, "b": 15.778, "c": 3.677}, "sites": [["Y", "2a", 0, 0, 0], ["Y", "4i", 0, 0.3387, 0], ["In", "4j", 0, 0.1694, 0.5], ["Al", "2c", 0.5, 0, 0.5]], "relaxed_in": "r²SCAN", "starting_structure": "a calculated one from the Alexandria database"}, "ground_state": {"method": "r²SCAN", "program": "dft", "energy_above_hull_meV_per_atom": 61}, "notes_on_the_results": {"notes": ["No lower state came from starting with parallel spins."]}}